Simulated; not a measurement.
{"formula": "BaRhPtGe2", "space_group": "I-4m2", "property": "plasma frequency and Fermi velocity", "method": {"name": "r²SCAN", "program": "The DFT code and BoltzTraP2 26.3.1", "known_error": "In our tests on 28 metals, its plasma frequencies missed the measured ones by 13% in the median and were mostly too high, most of all in the magnets Fe and FeSn, at 1.7 and 2.6 times the measured."}, "notes": ["BoltzTraP2 interpolated the bands from 525 irreducible k-points. The sums over the Fermi surface are at 300 K, without spin–orbit coupling. The plasma frequency is Drude's, unscreened. All electrons are taken to have one mean free path λ, which isn't calculated. Correlations that make electrons heavier are left out."], "structure": {"cell": {"a": 4.1, "c": 13.083}, "sites": [["Ba", "2a", 0, 0, 0], ["Rh", "2c", 0, 0.5, 0.25], ["Pt", "2d", 0, 0.5, 0.75], ["Ge", "4e", 0, 0, 0.355]], "relaxed_in": "r²SCAN", "starting_structure": "a calculated one from the Alexandria database"}, "values": {"plasma_frequency_eV": 3.67, "rms_fermi_velocity_1e5_m_per_s": 5.13, "resistivity_times_mean_free_path_1e-16_ohm_m2": 19.4, "lowest_plasma_frequency_eV": 3.19, "highest_plasma_frequency_eV": 3.89, "resistivity_times_mean_free_path_along_best_axis_1e-16_ohm_m2": 17.3, "resistivity_times_mean_free_path_along_worst_axis_1e-16_ohm_m2": 25.7}, "ground_state": {"method": "r²SCAN", "program": "dft", "energy_above_hull_meV_per_atom": 47, "magnetic_order": "none"}, "notes_on_the_results": {"notes": ["The plasma frequency is 3.89 eV in the ab plane and 3.19 along c, with a root mean square of 3.67. On their own k-mesh, these sums have 0.43 states per eV and atom at the Fermi level.", "The resistivity times λ is 17.3 × 10⁻¹⁶ Ω m² in the ab plane and 25.7 along c, with a harmonic mean of 19.4."]}, "run_times": {"this_property": ["r²SCAN single point with band energies, 4 runs (5 atoms, 400 k-points): from 17 s (bands at 87 k-points) to 41 s (bands at 320 k-points) on 4 vCPUs (AMD EPYC), summing to 2.0 min.", "r²SCAN single point with band energies (5 atoms, 400 k-points, bands at 525 k-points): 15 s on 16 vCPUs (AMD EPYC).", "BoltzTraP2, band interpolation and Boltzmann transport, 3 runs (5 atoms, 6 bands): from 4 s (87 irreducible k-points) to 7 s (525 irreducible k-points) on 4 vCPUs (Intel Xeon), summing to 17 s.", "Together these used 13 vCPU-minutes."]}}